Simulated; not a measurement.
{"material": "amorphous Ta₇₂Ga₁₇Hf₁₁ oxide", "family": "optical oxide films and glasses", "design": {"base": "Ta", "second": "Ga", "second_percent": 17, "third": "Hf", "third_percent": 11, "fourth": null, "fourth_percent": 0}, "nominal_atomic_percent": {"Ga": 5.19, "Hf": 3.36, "O": 69.47, "Ta": 21.98}, "method": "One cell of this glass, which learned potentials quenched from the melt and DFT then relaxed. One cell's values scatter about the glass's. Springs kept the hot anions from pairing. So fast a quench leaves more disorder than a real glass has, and the composition may really crystallise or unmix. VASP then calculated the cells in r²SCAN+rVV10 at one k-point, without spin. A learned potential proposes how the ions follow a strain or a field, and directions in which it slides are pinned. That can leave one cell's modulus a fifth too high. The moduli are Voigt's averages, an upper bound. Neighbours are counted within 1.32 times the cation's usual distance to its three nearest anions, and their means are over the cations. The mean bond length averages each kind of bond's median. The formation energy is from the elements' crystals and molecules, with no correction. The electrons' responses are plain r²SCAN's. The spectrum is of independent electrons on a finer mesh, with the empty bands raised by HSE06's shift. Tauc's line is fitted where α is 30,000 to 200,000 per cm, and no gap is given where it ends well below the cells' lowest transitions. The index is at 633 nm, from ε∞ in a finite field, with that spectrum's dispersion.", "check_against_measurements": {"summary": "Against measurements on dense films and bulk glasses of oxides and oxynitrides, this method's mean error, and its root-mean-square error in a change, were: density 1% low and 5% (45 cases); Young's modulus 18% low and 21% (29 cases); index 1% high and 3% (34 cases); dielectric constant κ 3% low and 37% (76 cases); Tauc gap 13% low and 23% (31 cases, and 1 with no value). Over amorphous materials of all sorts, they were 1% high and 2% for 50 bond lengths, and 1% high and 13% for 53 coordination numbers. No formation energy or thermal conductivity was compared.", "properties": {"density": {"bar": "met", "least_change_taken_as_resolved": "12%"}, "Young's modulus": {"bar": "missed, with an error in a change of 21% (23% among films), against a bar of 11% and 64% for predicting no change", "least_change_taken_as_resolved": "26%"}, "refractive index": {"bar": "missed, with an error in a change of 4.1% among films, against a bar of 3.5% and 19% for predicting no change", "least_change_taken_as_resolved": "7%"}, "dielectric constant κ": {"bar": "missed, with an error in a change of 37% (45% among films), against a bar of 15% and 90% for predicting no change", "least_change_taken_as_resolved": "57%"}, "Tauc gap": {"bar": "missed, with an error in a change of 23%, against a bar of 9% and 39% for predicting no change", "least_change_taken_as_resolved": "26%"}, "mean bond length": {"bar": "missed, with an error in a change of 2.7% among films, against a bar of 2% and 22% for predicting no change", "least_change_taken_as_resolved": "4%"}, "mean coordination number": {"bar": "missed, with an error in a change of 13% (15% among films), against a bar of 10% and 69% for predicting no change", "least_change_taken_as_resolved": "17%"}}}, "atoms_in_the_cell": {"Ga": 5, "Hf": 4, "O": 68, "Ta": 21}, "density_g_per_cm3": 7.756, "youngs_modulus_gpa": 106.398, "mean_coordination": 5.633, "mean_bond_length_angstrom": 1.992, "formation_energy_ev_per_atom": -2.978, "bulk_modulus_gpa": 83.947, "shear_modulus_gpa": 41.279, "failures": [], "structure_from_the_learned_potential": {"cubic_cell_side_angstrom": 10.937, "positions_angstrom": {"Ga": [[5.143, 8.17, 5.008], [1.032, 10.888, 3.666], [7.647, 6.908, 3.535], [4.213, 0.872, 7.728], [2.74, 5.202, 10.229]], "Hf": [[0.537, 2.503, 9.207], [1.078, 10.362, 6.832], [8.438, 4.729, 8.43], [7.06, 1.281, 6.586]], "O": [[6.314, 2.811, 5.377], [8.886, 3.181, 3.582], [0.912, 1.544, 2.766], [3.145, 5.87, 0.932], [7.961, 10.67, 5.685], [8.289, 6.854, 1.835], [10.444, 5.387, 4.603], [0.593, 7.39, 10.836], [1.49, 4.282, 2.714], [2.458, 6.557, 8.911], [9.075, 0.922, 1.926], [6.267, 7.722, 9.553], [5.075, 0.494, 6.08], [3.674, 5.062, 7.037], [4.202, 0.28, 0.555], [8.6, 0.121, 10.439], [1.313, 9.579, 1.131], [9.361, 9.062, 0.703], [0.998, 7.258, 5.277], [0.025, 9.398, 9.135], [5.801, 7.221, 3.572], [10.691, 0.076, 5.158], [3.722, 7.524, 5.939], [4.459, 4.788, 9.665], [4.265, 2.734, 7.428], [5.812, 5.972, 1.033], [2.822, 10.659, 2.817], [0.443, 6.12, 7.399], [6.294, 8.294, 6.415], [5.875, 0.721, 8.488], [2.253, 10.649, 5.194], [3.282, 2.695, 1.364], [2.105, 5.099, 5.351], [1.812, 8.512, 7.484], [6.897, 3.285, 8.362], [10.806, 0.731, 8.019], [3.236, 2.204, 5.005], [8.164, 2.835, 10.776], [6.777, 8.858, 0.837], [8.086, 9.73, 3.176], [9.94, 3.626, 8.91], [8.122, 5.856, 10.078], [8.259, 1.113, 8.292], [1.554, 3.871, 10.479], [6.456, 5.718, 7.668], [0.126, 6.806, 2.479], [10.757, 9.458, 3.216], [8.826, 6.84, 7.682], [1.794, 3.091, 7.858], [5.487, 2.517, 10.469], [8.16, 9.308, 8.248], [6.661, 0.685, 0.746], [4.897, 9.725, 4.167], [4.193, 8.288, 1.661], [10.373, 3.479, 1.299], [4.738, 4.698, 3.335], [8.816, 7.688, 4.743], [6.709, 3.055, 2.062], [9.161, 4.843, 6.478], [8.798, 2.263, 6.119], [10.229, 8.852, 6.363], [2.941, 9.137, 10.199], [7.388, 5.204, 4.204], [0.816, 1.501, 10.925], [2.848, 6.814, 3.423], [0.656, 2.976, 5.543], [5.048, 1.399, 3.152], [2.555, 0.268, 7.873]], "Ta": [[4.951, 1.896, 1.243], [7.082, 1.567, 9.871], [10.159, 6.716, 6.125], [1.557, 8.222, 9.442], [10.881, 8.374, 1.499], [4.033, 0.385, 4.433], [4.296, 6.385, 2.275], [9.306, 9.7, 4.813], [3.228, 9.751, 1.16], [6.308, 3.8, 3.808], [9.413, 10.514, 8.849], [2.538, 3.411, 6.199], [7.114, 7.672, 7.915], [2.325, 6.655, 6.723], [8.763, 2.686, 1.695], [1.229, 5.822, 3.661], [9.82, 3.482, 5.24], [5.165, 4.334, 8.089], [1.279, 2.725, 1.391], [7.932, 10.208, 1.375], [7.146, 6.972, 0.314]]}}, "structure_relaxed_by_dft": {"cubic_cell_side_angstrom": 10.841, "positions_angstrom": {"Ga": [[5.27, 8.197, 4.904], [0.982, 10.693, 3.616], [7.698, 6.983, 3.378], [4.014, 0.865, 7.748], [2.898, 4.974, 10.009]], "Hf": [[0.779, 2.256, 9.005], [0.89, 10.241, 6.831], [8.515, 4.501, 8.513], [6.896, 1.247, 6.612]], "O": [[6.167, 3.004, 5.564], [8.636, 3.222, 3.61], [0.85, 1.454, 2.726], [3.368, 5.678, 0.803], [7.774, 10.645, 5.558], [8.536, 7.143, 1.7], [10.324, 5.332, 4.583], [0.299, 7.259, 10.617], [1.448, 4.188, 2.711], [2.619, 6.381, 8.702], [8.854, 0.935, 2.174], [6.071, 7.405, 9.46], [4.907, 0.43, 6.132], [3.862, 5.056, 6.683], [4.008, 0.248, 0.528], [8.562, 0.574, 10.533], [1.217, 9.207, 1.257], [9.356, 9.323, 0.3], [1.033, 7.23, 5.214], [0.056, 9.247, 8.801], [5.849, 7.245, 3.432], [10.533, 0.138, 5.101], [3.815, 7.525, 5.759], [4.611, 4.72, 9.336], [4.139, 2.698, 7.367], [6.06, 5.879, 1.159], [2.755, 10.425, 2.824], [0.506, 6.574, 7.543], [6.37, 8.238, 6.369], [5.67, 0.729, 8.533], [2.18, 10.49, 5.229], [3.172, 2.642, 1.485], [2.005, 5.08, 5.371], [2.042, 8.574, 7.361], [6.91, 3.116, 8.275], [10.53, 0.668, 8.03], [3.161, 2.149, 4.955], [7.926, 3.06, 10.704], [6.768, 8.838, 0.645], [7.929, 9.499, 3.075], [9.967, 3.322, 8.926], [8.249, 5.899, 9.945], [8.04, 0.835, 8.266], [1.658, 3.703, 10.404], [6.658, 5.571, 7.514], [0.172, 6.686, 2.41], [10.488, 9.374, 3.142], [8.829, 6.877, 7.554], [1.774, 3.548, 7.855], [5.326, 2.525, 10.464], [8.045, 9.095, 8.611], [6.507, 0.676, 0.786], [5.019, 9.742, 4.073], [4.212, 8.18, 1.55], [10.211, 3.428, 1.32], [4.792, 4.697, 3.364], [8.806, 7.641, 4.719], [6.573, 3.028, 2.115], [9.367, 4.771, 6.643], [8.637, 2.29, 6.155], [10.141, 8.846, 6.268], [2.664, 8.85, 10.104], [7.385, 5.323, 4.185], [0.825, 1.361, 10.806], [2.875, 6.683, 3.328], [0.634, 2.872, 5.579], [4.972, 1.401, 3.207], [2.21, 0.698, 7.93]], "Ta": [[4.81, 1.824, 1.311], [6.94, 1.639, 9.817], [10.101, 6.716, 6.077], [1.377, 7.873, 9.166], [10.531, 8.164, 1.399], [3.905, 0.338, 4.42], [4.364, 6.3, 2.224], [9.16, 9.669, 4.721], [3.096, 9.544, 1.07], [6.369, 3.833, 3.88], [9.303, 10.371, 9.098], [2.539, 3.408, 6.17], [7.098, 7.525, 7.876], [2.45, 6.686, 6.595], [8.566, 2.683, 1.705], [1.236, 5.743, 3.623], [9.737, 3.443, 5.262], [5.26, 4.253, 7.735], [1.202, 2.651, 1.358], [7.867, 10.206, 1.317], [7.146, 6.973, 0.207]]}}, "run_times": ["melt and quench on the learned potential PET-MAD-S 1.6, 6 runs (98 to 102 atoms): 5,627 to 9,363 s each on 4 vCPUs (AMD EPYC).", "r²SCAN+rVV10 relaxation in VASP, 6 runs (98 to 102 atoms): 803 to 2,530 s each on 16 vCPUs (AMD EPYC, Intel Xeon).", "r²SCAN response to a field in VASP, 4 runs (98 to 102 atoms): 1,320 to 1,817 s each on 16 vCPUs (Intel Xeon).", "r²SCAN+rVV10 force constants in VASP, 4 runs (98 to 102 atoms): 923 to 1,598 s each on 16 vCPUs (AMD EPYC, Intel Xeon).", "r²SCAN+rVV10 elastic constants in VASP, 6 runs (98 to 102 atoms): 1,711 to 2,805 s each on 16 vCPUs (AMD EPYC, Intel Xeon).", "HSE06 levels in VASP, 4 runs (98 to 102 atoms): 269 to 382 s each on 16 vCPUs (Intel Xeon).", "r²SCAN optical spectrum in VASP, 4 runs (98 to 102 atoms): 473 to 681 s each on 16 vCPUs (Intel Xeon)."]}